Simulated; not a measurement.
{"fragment": "HCl", "formula": "HCl", "face": "NiAl(100)", "about": "Part of a network of reactions for the thermal atomic layer deposition of NiAl on itself. The slab was cut from the crystal at rev-vdW-DF2's lattice (a = 2.881 Å), and is 8.6 Å thick, with its lowest 57% of atoms held and Al outermost. In rev-vdW-DF2 its surface energy is 26% above that of the lowest face that was tried, (110), at chemical potentials midway between those of the film's equilibria with its two neighbouring solids. In rev-vdW-DF2's tests of this slab with Cl, CO and an adatom, a finer k-mesh than the energies' moved an energy of adsorption by up to 0.02 eV (1.4%), a wider cell (where the site was the same) by 0.007 eV (0.4%), and more held layers by 0.03 eV (1.9%), where the percentages are of those energies' mean size.", "method": "Plane-wave PAW DFT. rev-vdW-DF2 made the structures and vibrations, from starts that learned potentials proposed, and r²SCAN+rVV10, optB88-vdW and RPBE are single points on those structures. optB88-vdW is close kin to rev-vdW-DF2, so their agreement shows little, and RPBE has no dispersion, so it binds large fragments too weakly. A star marks what is adsorbed. Each fragment is alone in its cell on a clean face, where a film that grows is crowded and rough. Energies are electronic, with no zero-point energy unless they say so. The slab is Al48Ni36, with its lowest 48 atoms held, in a cell of 1.00 nm² by 27.5 Å, with a dipole correction. Its k-mesh is 2×2 shifted for structures and 3×3 shifted for energies, which are extrapolated from a Gaussian smearing of 0.2 eV. Each energy had a search for lower electronic states. rev-vdW-DF2's also tested for a magnet, and the other methods have spin only where it found one. Free molecules and solids were relaxed in rev-vdW-DF2 too, in cells and meshes of their own, and each method has one cutoff for them and the slab. Atoms count as bonded within 1.22 times the sum of their covalent radii plus 0.1 Å, and hollows of different stacking aren't told apart. Wavenumbers are with the slab held still, so by the reduced mass the stretch of a bond to one of its atoms is too low, by up to about half where that atom is much the lighter.", "search": "The learned potential PET-MAD relaxed 32 starts, which were made by docking it at random sites. It then tried 16 changes to the lowest. Another learned potential relaxed 48 more starts. DFT relaxed 5 of the proposed structures.", "known_errors": ["Against 9 binding energies of H, O and small molecules on Ru, Rh and Ir, derived from measurements, the mean absolute error was 0.33 eV (29% of the mean size) in rev-vdW-DF2, 0.49 (43%) in r²SCAN+rVV10, 0.33 (29%) in optB88-vdW and 0.29 (25%) in RPBE. In rev-vdW-DF2, all of them were too strong. RPBE's error is mostly that of NH₃ and two alkanes, which it binds too weakly or not at all. In rev-vdW-DF2, 7 differences between them of over 0.2 eV (0.61 on average) were 25% off, and 100% had the right sign. So rev-vdW-DF2 missed our pass mark (0.2 eV and 25%, with differences under 50% off and 85% right in sign). Trends between faces are barely tested. No measured case had a halogen, a precursor or a large ligand, or was on Mo or a compound.", "A random 75 early fragments were searched again, about three times as hard and from another seed. In rev-vdW-DF2 that found a state over 0.1 eV lower (3% of a mean formation energy) in 6 of them, by at most 0.8 eV. The larger ones among them had had about 50 to 65 starts on PET-MAD, where later ones have 112."], "first_starts_that_became_something_else_on_PET-MAD": {"Cl* + H*": 19}, "outcome": "No minimum was found in which it stays whole. In rev-vdW-DF2 the lowest of its starts relaxed to Cl* + H*.", "run_times": ["a search for a fragment's poses with the learned potential PET-MAD (86 atoms): 183 s on 16 vCPUs (Intel Xeon).", "relaxations with a learned potential, and not DFT (86 atoms): 4 s on one shared H100.", "rev-vdW-DF2 relaxation of a slab, 6 runs (84 to 86 atoms): 53 to 355 s each on 16 vCPUs (Intel Xeon).", "rev-vdW-DF2 single point on a slab, with a search for lower electronic states, 2 runs (84 atoms): 37 to 256 s each on 16 vCPUs (AMD EPYC, Intel Xeon).", "r²SCAN+rVV10 single point on a slab, with a search for lower electronic states (84 atoms): 130 s on 16 vCPUs (AMD EPYC).", "optB88-vdW single point on a slab, with a search for lower electronic states (84 atoms): 73 s on 16 vCPUs (Intel Xeon).", "RPBE single point on a slab, with a search for lower electronic states (84 atoms): 44 s on 16 vCPUs (Intel Xeon)."]}